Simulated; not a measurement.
{"formula": "Ca3V2O8", "space_group": "R-3m", "property": "electric field gradients and quadrupole couplings", "method": {"name": "r²SCAN", "program": "dft", "known_error": "In our tests on 74 crystals, 83 quadrupole couplings of various elements lay typically 10% from the measured ones, and within 25% four times in five, though small ones can be far off."}, "notes": ["The gradients are for atoms at rest. Vzz is the tensor's principal value of largest size. A coupling is the size of eQVzz/h, for the isotope's tabulated quadrupole moment Q (Stone, IAEA, INDC(NDS)-0833, 2021). A site's number counts its element's sites in the structure's order.", "The remaining notes are on the crystal's structure and ground state.", "In our tests on thirteen oxides of pentavalent V, the gap in r²SCAN was from 13% narrower than the measured one to 30% wider, and more often wider."], "structure": {"cell": {"a": 5.523, "c": 18.821}, "sites": [["Ca", "3a", 0, 0, 0], ["Ca", "6c", 0, 0, 0.1962], ["V", "6c", 0, 0, 0.4038], ["O", "6c", 0, 0, 0.3145], ["O", "18h", 0.1642, 0.8358, 0.1005]], "relaxed_in": "r²SCAN", "starting_structure": "a calculated one from the Materials Project"}, "values": {"sites": {"Ca1": {"Vzz_1e21_V_per_m2": -5.35, "asymmetry": 0.0, "isotope": "43Ca", "quadrupole_coupling_size_MHz": 5.28, "highest_NQR_line_MHz": 1.13}, "Ca2": {"Vzz_1e21_V_per_m2": -6.47, "asymmetry": 0.0, "isotope": "43Ca", "quadrupole_coupling_size_MHz": 6.38, "highest_NQR_line_MHz": 1.37}, "V": {"Vzz_1e21_V_per_m2": -0.36, "asymmetry": 0.0, "Vzz_axis": "along c (towards a neighbouring O)", "isotope": "51V", "quadrupole_coupling_size_MHz": 0.449, "highest_NQR_line_MHz": 0.096}, "O1": {"Vzz_1e21_V_per_m2": 1.04, "asymmetry": 0.0, "isotope": "17O", "quadrupole_coupling_size_MHz": 0.647, "highest_NQR_line_MHz": 0.194}, "O2": {"Vzz_1e21_V_per_m2": -1.88, "asymmetry": 0.47, "isotope": "17O", "quadrupole_coupling_size_MHz": 1.17, "highest_NQR_line_MHz": 0.336}}}, "ground_state": {"method": "r²SCAN", "program": "dft", "energy_above_hull_meV_per_atom": 2, "magnetic_order": "none"}, "notes_on_the_results": {"notes": ["By Löwdin's projections, V's d orbitals hold 3.30 electrons, and dxy + dx²−y² − (dxz + dyz)/2 − dz² is −0.02, with z along the axis of Vzz. These counts move charge from anions to cations, so they compare only between sites with like neighbours, and to about 0.03 electron. A positive imbalance makes Vzz more positive, but uneven p orbitals, which aren't counted, often outweigh it."]}, "run_times": {"this_property": ["r²SCAN single point with electric field gradients (13 atoms, 245 k-points): 8 s on 4 vCPUs (AMD EPYC).", "r²SCAN single point (13 atoms, 245 k-points): 25 s on 4 vCPUs (Intel Xeon).", "Together these used 2.2 vCPU-minutes."]}}